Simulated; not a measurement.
{"formula": "Na2Ca(SO4)2", "space_group": "C2/c", "property": "Bader charges", "method": {"name": "r²SCAN, with Bader's analysis of the density", "program": "our DFT code", "known_error": "In our tests on over 100 crystals, our DFT code's and VASP's mean charges of an element differed by 0.01 e in the median, and by about 0.3 e at most, in perchlorates, where our DFT code's match a calculation with all the electrons."}, "notes": ["A Bader charge is not an oxidation state: in a salt it's usually smaller, and in an alloy it also counts how the atoms share the space.", "Our own script averages the atoms' charges, and gives any maximum of the density on a bond between two like atoms of a non-metal or metalloid to those atoms.", "The remaining notes are on the crystal's structure and ground state.", "The gap in r²SCAN is typically 20 to 30% too narrow, by our tests."], "structure": {"cell": {"a": 10.04, "b": 8.278, "c": 8.473, "beta": 111.32}, "sites": [["Na", "8f", 0.1402, 0.0526, 0.4353], ["Ca", "4e", 0, 0.5604, 0.25], ["S", "8f", 0.1852, 0.285, 0.1891], ["O", "8f", 0.1134, 0.128, 0.1331], ["O", "8f", 0.1241, 0.4139, 0.0615], ["O", "8f", 0.1597, 0.2278, 0.7748], ["O", "8f", 0.1616, 0.3354, 0.3455]], "relaxed_in": "r²SCAN", "starting_structure": "a measured one from the Crystallography Open Database"}, "values": {"mean_charges_e": {"Na": 0.91, "Ca": 1.69, "S": 4.08, "O": -1.46}, "mean_basin_volumes_Å3": {"Na": 8.7, "Ca": 11.8, "S": 3.4, "O": 16.0}}, "ground_state": {"method": "r²SCAN", "program": "our DFT code", "energy_above_hull_meV_per_atom": 0, "magnetic_order": "none"}, "run_times": {"this_property": ["Our DFT code, r²SCAN single point with Bader charges (26 atoms, 147 k-points): 24 s on 16 vCPUs (AMD EPYC)."]}}